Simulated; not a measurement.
{"formula": "Sc4Sb2PSe", "space_group": "P2/m", "property": "relaxed structure and formation energy", "method": {"name": "r²SCAN", "program": "dft", "known_error": "On compounds other than oxides and halides in our tests, it missed measured formation enthalpies by 0.06 eV per atom and volumes by 1.6% on average. Its competing phases and elements may have used any of our builds. Put on one zero, their energies agreed within 0.13 meV per atom in nine of ten, but about one magnetic run in fifty ended in another state."}, "notes": ["A learned potential took the relaxation's first steps, and DFT finished it. No distortion of lower symmetry was looked for, except any that an order of spins or orbitals brings, so the crystal may be unstable against one.", "The values with spin–orbit coupling rest on a further run, with no atom moved. All the others leave it out.", "The hull is built from a list of measured and predicted phases of these elements, in the same method. Most of those were relaxed by a learned potential and then loosely by DFT, which in a few left the potential's cell as it was.", "In our tests the cohesive energies of 22 transition metals missed by 0.4 eV per atom on average, and a compound carries its elements' errors in proportion.", "The states at the Fermi level are averaged over about 0.1 eV.", "A label such as Sc1 counts that element's sites, in the structure's order.", "Our list of phases has no other structure of this formula, so none was compared."], "structure": {"cell": {"a": 6.869, "b": 3.96, "c": 6.95, "beta": 109.08}, "sites": [["Sc", "2m", 0.2331, 0, 0.7258], ["Sc", "2n", 0.246, 0.5, 0.2682], ["Sb", "1a", 0, 0, 0], ["Sb", "1e", 0.5, 0.5, 0], ["P", "1f", 0, 0.5, 0.5], ["Se", "1g", 0.5, 0, 0.5]], "relaxed_in": "r²SCAN", "before_relaxation": {"source": "a calculated one from the Alexandria database", "space_group": "P2/m", "cell": {"a": 6.858, "b": 3.956, "c": 6.976, "beta": 108.98}, "sites": [["Sc", "2m", 0.2323, 0, 0.7236], ["Sc", "2n", 0.2462, 0.5, 0.2705], ["Sb", "1a", 0, 0, 0], ["Sb", "1e", 0.5, 0.5, 0], ["P", "1f", 0, 0.5, 0.5], ["Se", "1g", 0.5, 0, 0.5]]}}, "values": {"formation_energy_eV_per_atom": -1.435, "energy_above_hull_meV_per_atom": 55, "cohesive_energy_eV_per_atom": 4.82, "band_gap_eV": 0.0, "states_at_fermi_level_per_eV_per_atom": 0.29, "unenhanced_sommerfeld_coefficient_mJ_per_K2_per_mol_of_atoms": 0.7, "density_g_per_cm3": 4.96, "volume_Å3_per_atom": 22.33, "magnetic_order": "none", "formation_energy_with_spin_orbit_eV_per_atom": -1.436, "band_gap_with_spin_orbit_eV": 0.0, "states_at_fermi_level_with_spin_orbit_per_eV_per_atom": 0.3, "dimensions_of_bonding": 3, "is_polar": false, "nearest_neighbours_Å": {"Sc–P": 2.69, "Sc–Se": 2.78, "Sc–Sb": 2.86}, "neighbours": {"Sc1": "2 P at 2.70 Å, 1 Se at 2.78 Å, 3 Sb (1 at 2.86 and 2 at 2.94 Å) and 5 Sc (1 at 3.68, 2 at 3.77 and 2 at 3.85 Å)", "Sc2": "1 P at 2.69 Å, 2 Se at 2.78 Å and 3 Sb (2 at 2.86 and 1 at 2.94 Å)", "Sb1": "6 Sc at 2.86 Å [octahedron, angles 85 to 95°]", "Sb2": "6 Sc at 2.94 Å [octahedron, angles 85 to 95°]", "P": "6 Sc (2 at 2.69 and 4 at 2.70 Å) [PSc₆ octahedron, angles 86 to 94°]", "Se": "6 Sc at 2.78 Å [SeSc₆ octahedron, angles 86 to 94°]"}, "shortest_distances_of_other_pairs_Å": {"Sb–Sb": 3.96}, "lowest_mixture_of_other_formulas": [{"formula": "ScSb", "space_group": "Fm-3m", "share_of_atoms": 0.5, "formation_energy_eV_per_atom": -1.121, "structure_is_from": "the Materials Project"}, {"formula": "Sc2PSe", "space_group": "P6_3/mmc", "share_of_atoms": 0.5, "formation_energy_eV_per_atom": -1.861, "structure_is_by_analogy": true}], "energy_above_that_mixture_meV_per_atom": 55}, "notes_on_the_results": {"notes": ["Through its 2 P and 1 Se, Sc1 shares edges with 3 Sc, and corners with 9 Sc (Sc–P/Se–Sc 91 to 180°). Through its 1 P and 2 Se, Sc2 shares edges with 3 Sc, and corners with 9 Sc (Sc–P/Se–Sc 91 to 180°). That count leaves out Sb.", "The formation energy is relative to hcp Sc (ferromagnetic in r²SCAN, unlike the real metal; the moments lower that metal by about 40 meV per Sc atom), rhombohedral Sb, black P (measured enthalpies usually start from red P or else from white P, which lies higher) and trigonal Se.", "No lower state came from starting with parallel spins."]}, "run_times": {"relaxation_and_ground_state": ["The learned potential PET-MAD, first guess at the structure, which DFT may not use (8 atoms): 15 s on 4 vCPUs (Intel Xeon).", "r²SCAN single point, 4 runs (8 atoms): from 11 s (54 k-points, spin-polarised) to 22 s (200 k-points, spin-polarised, light settings) on 4 vCPUs (AMD EPYC), summing to 67 s.", "r²SCAN single point (8 atoms, 490 k-points): 9 s on 16 vCPUs (AMD EPYC).", "r²SCAN relaxation (8 atoms, 240 k-points, 5 steps): 11 s on 16 vCPUs (AMD EPYC).", "r²SCAN single point with band energies (8 atoms, 250 k-points, bands at 354 k-points): 14 s on 16 vCPUs (AMD EPYC).", "r²SCAN single point with density of states (8 atoms, 120 k-points, 960-point k-mesh for the density of states): 10 s on 16 vCPUs (AMD EPYC).", "r²SCAN+SOC single point with density of states (8 atoms, 120 k-points, 960-point k-mesh for the density of states): 25 s on 16 vCPUs (AMD EPYC).", "Together these used 24 vCPU-minutes."]}}